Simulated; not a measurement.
{"property": "adsorption energy", "adsorbate": "GeCl2", "adsorbate_name": "germanium dichloride", "adsorbate_formula": "Cl2Ge", "surface": "bare Cu(111)", "series": ["Adsorption of GeCl2 on the metals, nitrides and oxides that meet in selective deposition, changing the surface"], "definition": "The energy of the slab with one adsorbate, less those of the relaxed clean slab and the free adsorbate, so that a negative one means binding. It has no zero-point, thermal or spin–orbit term.", "method": "Plane-wave PAW DFT, with a dipole correction and Gaussian smearing of 0.2 eV, extrapolated to none. r²SCAN+rVV10 relaxed the slabs at a cutoff of 570 eV with a shifted 2×2 mesh, and their energies are single points with a shifted 4×4 mesh. rev-vdW-DF2 and vdW-DF2 each relaxed the lowest structure and its references again, with no search of its own (so a looser form may be lower in it) and with the slab scaled to its own lattice, at 510 eV (570 for vdW-DF2). The free adsorbate is in a box, at Γ with 0.01 eV of smearing. The DFT code's cutoffs are the middle of a smooth edge, and its single points have its search for lower electronic states. The slab's runs have no spin.", "slab": "The slab was cut from the bulk crystal, with 4 atomic layers. The lowest 2 are held at the bulk's places. Its cell has 64 Cu, and one adsorbate on one side, which is 1.14 per nm².", "search": "The learned potential PET-MAD with D3 and another learned potential proposed poses from 208 starts and 24 further moves. DFT took a few steps in 12 trials, and went on to relax 4. The search was for the whole molecule, and didn't look for its reactions, whose products may lie much lower. Starts were put in contact, so a barrier may lie between the gas and a structure here.", "known_errors": "Against 21 measured energies of atoms, CH₃, CO and NO on late transition metals, most at a higher coverage than ours, r²SCAN+rVV10 failed our check. It missed them by 0.55 eV on average (23% of their mean), always binding too strongly, and changes between like cases by 0.14 eV (38%). The other methods' errors in the energies were 20% in rev-vdW-DF2, 8% in vdW-DF2 and 8% in RPBE. For CO and NO alone r²SCAN+rVV10's error was 51%, and it put CO on another site on 4 of 5 metals where it is measured on top. None of those adsorbates had Cl or Ge. Against the RPA on its own structures, on Cu, Ru, Mo and TiN, r²SCAN+rVV10 bound molecules more strongly by 0.42 eV on average (44%, in 38 cases), and atoms and radicals by 0.45 eV (12%, in 17). rev-vdW-DF2 did so by 21% and 13%. In 70 random cases, two searches that were at least as thorough as this one differed by over 0.05 eV in five (by up to 1.2 eV, or about 50%), and in a sixth only one of them found a minimum with the molecule whole. So a lower structure is missed in a few per cent or more. In 25 cases, 1.3 to 2 times the area moved the energy by 0.02 eV on average (1%), and 0.19 at most. On ten metallic faces two more held layers moved CO's and O's energies by 0.06 eV on average (2%), and by 0.13 at most.", "adsorption_energy_eV": {"r²SCAN+rVV10": -1.88, "rev-vdW-DF2": -1.5, "vdW-DF2": -0.9}, "agreement": "The 3 functionals agree on the sign. They span 0.98 eV, or 52% of r²SCAN+rVV10's value.", "lower_product_from_another_start": {"about": "So in r²SCAN+rVV10 the whole adsorbate is at best metastable. The barrier to this wasn't calculated and may be high, and other products may lie lower.", "binding": "It is split into Ge (bonded to the surface's Cu) and 2 × Cl (bonded to the surface's Cu). Within the adsorbate 2 Ge–Cl bonds opened.", "energy_from_the_same_zero_eV": {"r²SCAN+rVV10": -2.67, "rev-vdW-DF2": -2.01, "vdW-DF2": -1.05}}, "in_r²SCAN+rVV10": {"geometry": {"about": "A bond here is a distance within 0.4 Å of the sum of two covalent radii, or 0.3 Å with H.", "binding": "Its Ge is bonded to 3 Cu of the surface; 2 of its Cl are each bonded to 1 Cu of the surface.", "bonds_to_the_surface": {"adsorbate Ge (which had bonds to 2 Cl) to surface Cu": {"ang": [2.4, 2.81, 2.83], "bond_index_ICOBI": [0.41, 0.16, 0.15]}, "adsorbate Cl (which had bonds to 1 Ge) to surface Cu": {"ang": [2.37, 2.37], "bond_index_ICOBI": [0.13, 0.13]}}, "height_of_its_lowest_Ge_over_the_outermost_Cu_ang": 2.22, "its_most_changed_bonds_free_and_adsorbed_ang": {"Ge–Cl": [[2.181, 2.388], [2.182, 2.383]]}, "angles_free_and_adsorbed_deg": {"at its bonded Ge": [[100.2], [93.3]]}, "largest_move_in_the_slab_but_for_H_ang": {"Cu": 0.08}, "shortest_distance_to_its_periodic_images_ang": 6.6}, "parts_of_the_energy_eV": {"straining_the_slab": 0.06, "straining_the_adsorbate": 0.49, "joining_the_two_in_those_shapes": -2.43}, "rVV10's_term_within_the_whole_eV": -0.45, "bader_charges_e": {"net_on_the_adsorbate's_atoms": -0.38, "at_its_closest_bonds_before_and_after": {"adsorbate Cl (which had bonds to 1 Ge)": [-0.56, -0.56], "adsorbate Ge (which had bonds to 2 Cl)": [1.11, 0.74], "surface Cu": [-0.03, -0.12]}}, "dipole_of_the_free_adsorbate_debye": 1.99, "work_function_clean_and_covered_eV": [4.93, 4.86], "d_band_centre_of_the_clean_site_from_the_fermi_level_eV": {"Cu": -2.6}, "vibrations": {"about": "Harmonic and unscaled. The slab is fixed but for atoms bonded to the adsorbate (unless 6.5 or more times as heavy as their partner), so some modes are partly the slab's. The zero-point change is with all of it fixed. The adsorbed list has only modes with over 12% of their kinetic energy on the adsorbate, so it may lack the Cu–Ge stretching against the surface, in which mostly the slab's lighter atom moves. Modes against the surface are rough, and those under 100 cm⁻¹ aren't listed.", "free_per_cm": [400, 377, 157], "adsorbed_per_cm": [260, 248, 222, 169, 165, 116, 112, 104], "change_of_zero_point_energy_on_adsorption_eV": 0.01}, "structure": {"about": "In Å, from the slab's nearest atom, with z along the outward normal.", "cell_ang": [[10.07, 0.0, 0.0], [-5.035, 8.721, 0.0], [0.0, 0.0, 27.0]], "adsorbate": ["Ge -0.47 -1.78 2.14", "Cl 1.82 -2.44 2.30", "Cl 0.03 0.54 2.30"], "nearest_atoms_of_the_slab": ["Cu 0.00 0.00 0.00", "Cu 1.28 -2.21 0.00", "Cu -1.27 -2.21 -0.08", "Cu 3.81 -2.20 -0.09", "Cu 1.28 2.18 -0.09", "Cu 2.54 -4.40 -0.10", "Cu -1.26 2.18 -0.10", "Cu -0.01 -4.41 -0.10", "Cu 2.56 0.00 -0.12", "Cu -2.54 -0.02 -0.10"]}}, "as_the_other_functionals_relaxed_it": {"rev-vdW-DF2": {"lattice_longer_by_percent": 1.3, "bond_from_its_Ge_to_Cu_ang": 2.43}, "vdW-DF2": {"lattice_longer_by_percent": 5.4, "binding": "Its Ge is bonded to 1 Cu of the surface; 2 of its Cl are each bonded to 1 Cu of the surface.", "bond_from_its_Ge_to_Cu_ang": 2.56}}, "orbital_levels_from_the_vacuum_eV": {"about": "An empty level within 1.2 eV of the vacuum is left out.", "r²SCAN+rVV10": {"free_adsorbate": {"highest_filled": -7.38, "lowest_empty": -3.77}}}, "runs_below": "They are those on the slab with its adsorbate, and any that ran out of memory. The references' had like inputs, and are left out with their warnings. The first steps were stopped after six on purpose, which the DFT code can call a failure.", "run_times": ["relaxations with a learned potential, and not DFT (67 atoms): 18 s on one shared H100.", "search for poses with the learned potential PET-MAD-S 1.6.0 and D3 (67 atoms): 571 s on 16 vCPUs (AMD EPYC).", "r²SCAN+rVV10 first steps from several poses in the DFT code, 4 runs (67 atoms): 259 to 715 s each on 8 vCPUs (AMD EPYC).", "r²SCAN+rVV10 relaxation, 2 runs (67 atoms): 75 to 148 s each on 8 vCPUs (AMD EPYC).", "r²SCAN+rVV10 forces at displaced structures, for vibrations, in the DFT code, 2 runs (67 atoms): 2,646 to 3,928 s each on 8 vCPUs (AMD EPYC).", "r²SCAN+rVV10 single point, 4 runs (67 atoms): 315 to 761 s each on 16 vCPUs (AMD EPYC).", "rev-vdW-DF2 relaxation, 2 runs (67 atoms): 101 to 186 s each on 8 vCPUs (AMD EPYC).", "rev-vdW-DF2 single point, 2 runs (67 atoms): 73 to 108 s each on 16 vCPUs (Intel Xeon).", "vdW-DF2 relaxation, 2 runs (67 atoms): 155 to 186 s each on 8 vCPUs (AMD EPYC).", "vdW-DF2 single point, 2 runs (67 atoms): 100 to 120 s each on 16 vCPUs (AMD EPYC)."]}